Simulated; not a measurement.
{"formula": "LaAu2O4", "space_group": "C2/c", "property": "lattice thermal conductivity", "of": {"temperature_K": 600}, "method": {"name": "the phonons' Boltzmann equation with three-phonon, four-phonon and isotope scattering but none by spins, and wave-like tunnelling between branches, on forces from r²SCAN", "program": "The DFT code, phono3py 4.13 and FourPhonon 1.3, with our own scripts for the force constants", "known_error": "In our test of r²SCAN near 300 K on 7 crystals with such strongly damped phonons, it was typically a factor of 1.4 from the measured value, and mostly too low. None of those was a metal or a magnet, or held hydrogen."}, "notes": ["The crystal is taken as perfectly ordered, and any mixing of its elements on one kind of site, as in a solid solution, would usually lower the conductivity, and greatly if their masses differ widely.", "The conductivity is a mean over directions, for the perfect lattice as it is at 0 K, whether or not that survives to this temperature.", "The force constants were fitted to the forces in 100 randomly displaced supercells, with Born charges found by perturbation theory with PBEsol+U, on the crystal as relaxed in that, with a U of 2.5 eV on Au.", "The forces are those of the antiferromagnetic state that was calculated, at 0 K. Heat that the spins carry is left out, and so is their scattering of phonons. That scattering would lower the lattice's part, above all where the spins are disordered. In our test at 300 K, MnF₂, MnO and MnTe, and NiO and Fe₂O₃ with a U, came out at 0.7 to 1.4 times their measured conductivities, but Cr₂O₃ at 3.4 times.", "The strongest bonds set the cubic forces' share, which says little of a loosely held atom.", "The carriers' medians are weighted by the heat that each mode carries, and that of the free path needn't be the product of the other two. These medians follow whichever modes still carry the heat, so more scattering can raise them.", "Branches are counted from the lowest at each wavevector.", "The phonons' mesh has 630 wavevectors, and a listed mode's share of the heat is that of all its equivalent wavevectors together. The modes nearest Γ also stand for the longer waves that the mesh misses, so their shares, and those of the lowest frequencies, depend on the mesh.", "Tunnelling between branches is in the conductivity, and is left out of the shares of the heat and of the medians.", "An element's sites are numbered in the order in which the structure lists them.", "The heat capacity and the diffusivity too are the vibrations' alone.", "Wavevectors q are in the reciprocal axes of the conventional cell.", "The values leave out spin–orbit coupling.", "The remaining notes are on the crystal's structure and ground state.", "r²SCAN can choose the wrong magnetic order, or give one to a crystal that really has none."], "caution": "Some of these results are doubtful; see the notes after them.", "values": {"conductivity_W_per_m_K": 3.8, "conductivity_by_axis_W_per_m_K": {"a": 4.0, "b": 4.1, "c": 4.0}, "principal_conductivities_W_per_m_K": [3.3, 4.1, 4.1], "isotopically_pure_conductivity_W_per_m_K": 3.8, "conductivity_in_100_nm_grains_W_per_m_K": 3.0, "conductivity_by_axis_within_one_100_nm_grain_W_per_m_K": {"a": 3.0, "b": 3.2, "c": 3.0}, "frequency_below_which_heat_is_carried_in_100_nm_grains_cm-1": {"50%": 58, "90%": 125}, "percent_of_heat_by_the_lowest_three_branches_in_100_nm_grains": 70, "lattice_thermal_diffusivity_mm2_per_s": 1.4, "isochoric_heat_capacity_MJ_per_m3_K": 2.8, "heat_carriers": {"median_free_path_nm": 21, "median_speed_km_per_s": 2.1, "median_lifetime_ps": 9.2, "percent_of_heat_capacity_that_carries_half_the_heat": 1.3}, "frequency_below_which_heat_is_carried_cm-1": {"50%": 50, "90%": 111}, "percent_of_heat_by_frequency_cm-1": {"0 to 20": 10, "20 to 40": 25, "40 to 60": 27, "60 to 80": 17, "80 to 100": 8, "100 to 120": 5, "120 to 140": 3, "140 to 160": 1, "over 160": 4}, "percent_of_heat_by_branch": {"1": 26, "2": 27, "3": 24, "4": 3, "5": 2, "6": 2, "7 to 42": 16}, "modes_that_carry_the_most_heat": [{"branch": 2, "at": "q = (1/7, 0, −1/9)", "equivalent_wavevectors": 2, "frequency_cm-1": 14, "speed_km_per_s": 2.2, "lifetime_ps": 150, "percent_of_heat": 2.4}, {"branch": 2, "at": "q = (0, 1/5, 0)", "equivalent_wavevectors": 2, "frequency_cm-1": 14, "speed_km_per_s": 2.2, "lifetime_ps": 120, "percent_of_heat": 2.0}, {"branch": 3, "at": "q = (1/7, 1/5, −1/9)", "equivalent_wavevectors": 4, "frequency_cm-1": 42, "speed_km_per_s": 4.4, "lifetime_ps": 16, "percent_of_heat": 1.9}, {"branch": 3, "at": "q = (1/7, 0, −1/9)", "equivalent_wavevectors": 2, "frequency_cm-1": 28, "speed_km_per_s": 4.3, "lifetime_ps": 29, "percent_of_heat": 1.8}, {"branch": 3, "at": "q = (0, 1/5, 0)", "equivalent_wavevectors": 2, "frequency_cm-1": 33, "speed_km_per_s": 4.9, "lifetime_ps": 19, "percent_of_heat": 1.6}, {"branch": 3, "at": "q = (1/7, 0, 0)", "equivalent_wavevectors": 2, "frequency_cm-1": 31, "speed_km_per_s": 4.1, "lifetime_ps": 24, "percent_of_heat": 1.6}, {"branch": 2, "at": "q = (1/7, 0, 0)", "equivalent_wavevectors": 2, "frequency_cm-1": 16, "speed_km_per_s": 2.6, "lifetime_ps": 51, "percent_of_heat": 1.4}, {"branch": 3, "at": "q = (1/7, 1/5, 0)", "equivalent_wavevectors": 4, "frequency_cm-1": 43, "speed_km_per_s": 4.2, "lifetime_ps": 12, "percent_of_heat": 1.4}], "heat_capacity_weighted_anharmonic_linewidth_percent_of_frequency": 4.5, "cubic_forces_at_classical_thermal_displacements_percent_of_harmonic": 25, "four_phonon_percent_of_heat_carrying_phonons_scattering": 9, "tunnelling_percent_of_conductivity": 11}, "structure": {"cell": {"a": 8.596, "b": 10.336, "c": 6.106, "beta": 133.32}, "sites": [["La", "4e", 0, 0.3755, 0.25], ["Au", "4a", 0, 0, 0], ["Au", "4c", 0.25, 0.25, 0], ["O", "8f", 0.1666, 0.1796, 0.2147], ["O", "8f", 0.1952, 0.4239, 0.0872]], "relaxed_in": "r²SCAN", "starting_structure": "a guess, made by putting other elements into another crystal's structure, and relaxing or resizing it with learned potentials"}, "ground_state": {"method": "r²SCAN", "program": "dft", "energy_above_hull_meV_per_atom": 56, "magnetic_order": "antiferromagnetic"}, "notes_on_the_results": {"notes": ["The direction of the lowest principal value lies 23° from the normal to a and b.", "The conductivity would be 9% higher without four-phonon scattering, and unchanged in the relaxation-time approximation.", "Our own correction for the longest sound waves, which phono3py's mesh samples poorly, gives 10% of the conductivity.", "The grains' walls are taken to scatter every phonon. The conductivity in grains includes 0.44 W/(m K) of tunnelling, which was calculated again with the walls' scattering added to the modes' widths. The values by axis within one grain include tunnelling.", "Tunnelling isn't calculated again for the mean values without four-phonon scattering and with one isotope of each element, but is held at 0.44 W/(m K).", "By the fitted force constants, the lowest optical mode at Γ is 91 cm⁻¹, with 92% of its kinetic energy on Au (67% on Au1 and 26% on Au2); and the lowest mode of the waves that double the cell, at q = (1/2, 1/2, 1/2), is 57 cm⁻¹, with 46% of its kinetic energy on La, 41% on Au (41% on Au1) and 12% on O. A mode can be low because its atoms are heavy, so these shares needn't show which atom is held most loosely.", "At 600 K its phonons are strongly damped. Heat then also shifts their frequencies, which is left out, and can change the value by a third or more.", "A separate calculation of its harmonic spectrum, by frozen waves, found no imaginary mode at its own wavevectors.", "The remaining notes are on the crystal's structure and ground state.", "Without a U, the gap in r²SCAN of a compound with moments on an open d shell can be several times too narrow."]}, "run_times": {"this_property": ["Drawing of randomly displaced supercells: 2 s on 4 vCPUs (AMD EPYC).", "r²SCAN single point, 104 runs (spin-polarised): from 17 s (42 atoms, 12 k-points) to 1.7 min (70 atoms, 12 k-points) on 16 vCPUs (Intel Xeon), summing to 79 min.", "PBEsol+U single point, 4 runs (14 atoms, spin-polarised): from 16 s (3×3×3 k-mesh, light settings) to 22 s (48 k-points) on 4 vCPUs (Intel Xeon), summing to 77 s.", "PBEsol+U single point, 2 runs (14 atoms, spin-polarised): 19 s (6×6×6 k-mesh) and 27 s (192 k-points) on 16 vCPUs (Intel Xeon).", "PBEsol+U search for the lowest filling of the orbitals, 2 runs (14 atoms, 16 k-points, spin-polarised, light settings): 12 to 17 s each on 4 vCPUs (Intel Xeon).", "PBEsol+U relaxation (14 atoms, 5×5×5 k-mesh, spin-polarised, 7 steps): 59 s on 16 vCPUs (Intel Xeon).", "PBEsol+U single point with band energies, 2 runs (14 atoms, 192 k-points, spin-polarised): 23 s (bands at 76 k-points) and 57 s (bands at 347 k-points) on 16 vCPUs (Intel Xeon).", "PBEsol+U DFPT permittivity and Born charges with their ground state (14 atoms, 192 k-points, further k-points of its own for the field's response, spin-polarised): 3.1 min on 16 vCPUs (Intel Xeon).", "phono3py and FourPhonon, phonon Boltzmann transport with three-phonon scattering and randomly sampled four-phonon processes, after a fit of force constants to given forces (14 atoms, 630 three-phonon q-points): 5.0 min on 16 vCPUs (Intel Xeon).", "Together these used 24 vCPU-hours."]}}